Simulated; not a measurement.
{"formula": "Hf5Sn3N", "space_group": "P6_3/mcm", "property": "electric field gradients and quadrupole couplings", "method": {"name": "r²SCAN", "program": "dft", "known_error": "In our tests on 74 crystals, 83 quadrupole couplings of various elements lay typically 10% from the measured ones, and within 25% four times in five, though small ones can be far off."}, "notes": ["The gradients are for atoms at rest. Vzz is the tensor's principal value of largest size. A coupling is the size of eQVzz/h, for the isotope's tabulated quadrupole moment Q (Stone, IAEA, INDC(NDS)-0833, 2021). A site's number counts its element's sites in the structure's order.", "Spin–orbit coupling is left out, which can move the gradients at and beside Hf and Sn. In our tests it moved some heavy elements' by next to nothing, and Bi's in Bi₂Se₃ by over half."], "caution": "Some of these results are doubtful; see the notes after them.", "structure": {"cell": {"a": 8.343, "c": 5.702}, "sites": [["Hf", "4d", "1/3", "2/3", 0], ["Hf", "6g", 0.222, 0, 0.25], ["Sn", "6g", 0.5952, 0, 0.25], ["N", "2b", 0, 0, 0]], "relaxed_in": "r²SCAN", "starting_structure": "a calculated one from the Alexandria database"}, "values": {"sites": {"Hf1": {"Vzz_1e21_V_per_m2": -11.1, "asymmetry": 0.0, "isotope": "177Hf", "quadrupole_coupling_size_MHz": 902, "highest_NQR_line_MHz": 193}, "Hf2": {"Vzz_1e21_V_per_m2": 3.53, "asymmetry": 0.14, "isotope": "177Hf", "quadrupole_coupling_size_MHz": 288, "highest_NQR_line_MHz": 61.5}, "Sn": {"Vzz_1e21_V_per_m2": -14.9, "asymmetry": 0.77}, "N": {"Vzz_1e21_V_per_m2": -1.21, "asymmetry": 0.0, "Vzz_axis": "along c", "isotope": "14N", "quadrupole_coupling_size_MHz": 0.599, "highest_NQR_line_MHz": 0.45}}}, "ground_state": {"method": "r²SCAN", "program": "dft", "energy_above_hull_meV_per_atom": 0, "magnetic_order": "none"}, "notes_on_the_results": {"notes": ["By Löwdin's projections, N's p orbital along the axis of Vzz holds 1.42 electrons, and the two across it 1.39 each on average. These counts move charge from anions to cations, so they compare only between sites with like neighbours, and to about 0.03 electron. In our tests an imbalance of under 0.2 electron followed the gradient poorly.", "At Hf1, Hf2 and Sn, a coarser mesh of k-points may change the gradient by up to a quarter, or by 0.04 × 10²¹ V/m² where it is small."]}, "run_times": {"this_property": ["r²SCAN single point with electric field gradients (18 atoms, 704 k-points): 21 s on 16 vCPUs (AMD EPYC).", "r²SCAN single point with electric field gradients (18 atoms, 324 k-points): 1.7 min on 4 vCPUs (Intel Xeon).", "r²SCAN single point (18 atoms, 324 k-points): 2.0 min on 4 vCPUs (Intel Xeon).", "Together these used 20 vCPU-minutes."]}}